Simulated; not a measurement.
{"series": "B as an interstitial at the grain boundaries of NiSi2 (fluorite)", "what_changes": "the boundary", "about": "These values are gathered from the members' own records, and the series may have further members that aren't given here. A pair of members is compared in the methods that have both. The methods disagree on it if two put it in opposite orders, each by more than any stated margin, and it's otherwise too close to tell if one is within that margin. Signs are counted likewise. A percentage is null where the mean size is within the margin. Agreement between methods doesn't show that they're right.", "quantities": [{"quantity": "segregation energy, in eV: the guest's lowest form at the boundary less its lowest in the bulk, so negative where it's bound", "methods_and_checks": ["r²SCAN relaxations, from a learned potential's search, with the other methods as single points on those structures, scaled to their own lattices. They're at 0 K, with one guest in a small periodic cell. A guest is kept to its named sort of site, in the bulk too, though it may prefer another. In our tests on 6 cases in conducting compounds, twice the area moved the lowest segregation energy by 0.03 eV on average (3% of the mean size, and at most 0.05 eV), and the change in the work of separation by 0.02 eV on average (2% of the mean size, and at most 0.03 eV). Harder searches on other potentials found a form over 0.05 eV lower, in the bulk or at the boundary, in 1 of 20 random cases, and on the faces in 1 of 20. The wider cells were of NiAl, RuAl and TiN, the searches were in those, ZrN and TaN, and neither had a silicide or an antisite. An added guest in a conducting compound has many forms. Too few measurements could be compared to pass or fail our segregation energies in conducting compounds. Against the only one, a loosely measured free energy in NiAl, r²SCAN bound the guest too strongly, by 438% of the measured size."], "members": [{"member": "Σ3 (111)[1-10] symmetric tilt boundary", "r²SCAN": -3.39, "PBEsol": -3.31, "RPBE": -2.76}, {"member": "Σ11 (113)[1-10] symmetric tilt boundary", "note": "A form that counts at the boundary moves three or more of the host's atoms by over 0.6 Å in this narrow cell, so its energy may depend on the coverage. ", "r²SCAN": -3.27, "PBEsol": -3.16, "RPBE": -2.65}, {"member": "Σ5 (310)[001] symmetric tilt boundary", "r²SCAN": -3.37, "PBEsol": -3.19, "RPBE": -2.79}, {"member": "Σ5 (210)[001] symmetric tilt boundary", "r²SCAN": -3.56, "PBEsol": -3.29, "RPBE": -2.96}], "agreement": {"margin": 0.05, "all methods": {"on_each_member's_sign": {"agree": 4, "disagree": 0}, "on_each_pair's_order": {"agree": 3, "disagree": 0, "too_close_to_tell": 3}}, "PBEsol against r²SCAN": {"on_each_member's_sign": {"agree": 4, "disagree": 0}, "on_each_pair's_order": {"agree": 3, "disagree": 0, "too_close_to_tell": 3}, "mean_difference": 0.16, "mean_absolute_difference_as_percent_of_the_mean_size": 4.7, "mean_absolute_difference_in_changes_between_members_as_percent_of_their_mean_size": 71.9}, "RPBE against r²SCAN": {"on_each_member's_sign": {"agree": 4, "disagree": 0}, "on_each_pair's_order": {"agree": 5, "disagree": 0, "too_close_to_tell": 1}, "mean_difference": 0.608, "mean_absolute_difference_as_percent_of_the_mean_size": 17.9, "mean_absolute_difference_in_changes_between_members_as_percent_of_their_mean_size": 19.1}}}, {"quantity": "change in the ideal work of separation, in eV for each guest, when the boundary is parted into two free faces, with the guest in its lowest form on or just under either face", "methods_and_checks": ["r²SCAN relaxations, from a learned potential's search, with the other methods as single points on those structures, scaled to their own lattices. They're at 0 K, with one guest in a small periodic cell. A guest is kept to its named sort of site, in the bulk too, though it may prefer another. In our tests on 6 cases in conducting compounds, twice the area moved the lowest segregation energy by 0.03 eV on average (3% of the mean size, and at most 0.05 eV), and the change in the work of separation by 0.02 eV on average (2% of the mean size, and at most 0.03 eV). Harder searches on other potentials found a form over 0.05 eV lower, in the bulk or at the boundary, in 1 of 20 random cases, and on the faces in 1 of 20. The wider cells were of NiAl, RuAl and TiN, the searches were in those, ZrN and TaN, and neither had a silicide or an antisite. An added guest in a conducting compound has many forms. Too few measurements could be compared to pass or fail our changes to cohesion in conducting compounds. r²SCAN had the right sign for 0 of 2 guests that mechanical tests find to strengthen NiAl's boundaries, or for 2 of 2 with the guest left where the cut finds it. No other compound was checked."], "members": [{"member": "Σ3 (111)[1-10] symmetric tilt boundary", "note": "In a form that counts on the faces, the pushed Si atom lies 4.8 Å from the guest. So they're nearly two separate defects, which may gain more by parting further than was allowed.", "r²SCAN": 0.98, "PBEsol": 1.24, "RPBE": 1.02}, {"member": "Σ11 (113)[1-10] symmetric tilt boundary", "note": "A form that counts at the boundary moves three or more of the host's atoms by over 0.6 Å in this narrow cell, so its energy may depend on the coverage. ", "r²SCAN": 0.24, "PBEsol": 0.27, "RPBE": 0.17}, {"member": "Σ5 (310)[001] symmetric tilt boundary", "note": "In a form that counts on the faces, the pushed Ni atom lies 4.3 Å from the guest. So they're nearly two separate defects, which may gain more by parting further than was allowed. Relaxed again without the guest, the host of the lowest form on the faces ends in another form, 0.23 eV below the clean parted cell in r²SCAN. The guest's energies there count from that host. If it takes that form only once the guest has gone, they're too high by as much. Relaxed again without the guest, the host of the form that the cut leaves ends in another form, 0.23 eV below the clean parted cell in r²SCAN. The guest's energies there count from that host. If it takes that form only once the guest has gone, they're too high by as much. So its faces are metastable, and the value of a guest that disturbs them is unsure by up to about 0.9 eV. ", "r²SCAN": -0.22, "PBEsol": -0.34, "RPBE": -0.15}, {"member": "Σ5 (210)[001] symmetric tilt boundary", "note": "A form that counts on the faces moves three or more of the host's atoms by over 0.6 Å in this narrow cell, so its energy may depend on the coverage. ", "r²SCAN": -0.04, "PBEsol": -0.11, "RPBE": -0.17}], "agreement": {"margin": 0.05, "all methods": {"on_each_member's_sign": {"agree": 3, "disagree": 0, "too_close_to_tell": 1}, "on_each_pair's_order": {"agree": 5, "disagree": 0, "too_close_to_tell": 1}}, "PBEsol against r²SCAN": {"on_each_member's_sign": {"agree": 3, "disagree": 0, "too_close_to_tell": 1}, "on_each_pair's_order": {"agree": 6, "disagree": 0}, "mean_difference": 0.025, "mean_absolute_difference_as_percent_of_the_mean_size": 32.4, "mean_absolute_difference_in_changes_between_members_as_percent_of_their_mean_size": 32.0}, "RPBE against r²SCAN": {"on_each_member's_sign": {"agree": 3, "disagree": 0, "too_close_to_tell": 1}, "on_each_pair's_order": {"agree": 5, "disagree": 0, "too_close_to_tell": 1}, "mean_difference": -0.0225, "mean_absolute_difference_as_percent_of_the_mean_size": 20.9, "mean_absolute_difference_in_changes_between_members_as_percent_of_their_mean_size": 18.3}}}]}